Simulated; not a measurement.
{"formula": "C28H32NiP2S2", "space_group": "P-1", "property": "band gap", "method": {"name": "HSE06, without phonons or spin–orbit coupling, but for the values that name the coupling", "program": "dft", "known_error": ""}, "notes": ["Coordinates of k are in the reciprocal axes of the conventional cell."], "structure": {"cell": {"a": 7.936, "b": 8.811, "c": 9.91, "alpha": 89.91, "beta": 110.73, "gamma": 101.73}, "sites": [["Ni", "1a", 0, 0, 0], ["C", "2i", 0.051, 0.0847, 0.6693], ["C", "2i", 0.0606, 0.689, 0.6652], ["C", "2i", 0.1048, 0.7693, 0.7996], ["C", "2i", 0.1787, 0.7789, 0.2314], ["C", "2i", 0.1927, 0.6271, 0.2061], ["C", "2i", 0.198, 0.6713, 0.6141], ["C", "2i", 0.2181, 0.3343, 0.882], ["C", "2i", 0.2914, 0.8266, 0.8839], ["C", "2i", 0.3376, 0.8889, 0.3112], ["C", "2i", 0.3626, 0.5854, 0.2638], ["C", "2i", 0.3827, 0.7332, 0.6962], ["C", "2i", 0.4279, 0.8095, 0.8312], ["C", "2i", 0.4808, 0.3057, 0.6537], ["C", "2i", 0.4933, 0.1533, 0.6311], ["P", "2i", 0.038, 0.1574, 0.8362], ["H", "2i", 0.0397, 0.176, 0.5942], ["H", "2i", 0.0606, 0.016, 0.3793], ["H", "2i", 0.0837, 0.3561, 0.3998], ["H", "2i", 0.0723, 0.5398, 0.1428], ["H", "2i", 0.1816, 0.0494, 0.6925], ["H", "2i", 0.1608, 0.6127, 0.508], ["H", "2i", 0.1883, 0.4104, 0.7932], ["H", "2i", 0.2292, 0.3959, 0.9809], ["H", "2i", 0.3279, 0.8851, 0.9899], ["H", "2i", 0.3493, 0.3028, 0.8971], ["H", "2i", 0.329, 1.0085, 0.327], ["H", "2i", 0.3712, 0.4669, 0.2441], ["H", "2i", 0.3492, 0.3398, 0.6089], ["H", "2i", 0.3722, 0.066, 0.5693], ["H", "2i", 0.4281, 0.1423, 0.1044], ["H", "2i", 0.4897, 0.7235, 0.6547], ["S", "2i", 0.0772, 0.2087, 0.1459]], "relaxed_in": "r²SCAN+rVV10", "starting_structure": "a measured one from the Crystallography Open Database"}, "values": {"band_gap_eV": 3.29, "gap_type": "direct", "valence_top_at": "zone-boundary point k = (0, 0, 0.5)", "conduction_bottom_at": "zone-boundary point k = (0, 0, 0.5)", "least_direct_gap_eV": 3.29, "band_gap_with_spin_orbit_eV": 3.29}, "ground_state": {"method": "r²SCAN+rVV10", "program": "dft", "energy_above_hull_meV_per_atom": 132, "band_gap_eV": 2.07, "magnetic_order": "none"}, "notes_on_the_results": {"notes": ["The valence bands are as high at the zone-boundary point k = (0.5, 0, 0), to within 0.01 eV.", "Spin–orbit coupling doesn't change the gap in r²SCAN on this structure, and so is taken not to change HSE06's."]}, "run_times": {"this_property": ["HSE06 single point with band energies (65 atoms, 18 k-points, bands at 6 k-points): 50 s on 32 vCPUs (Intel Xeon).", "r²SCAN single point, 2 runs (65 atoms): 7 s (18 k-points) and 17 s (75 k-points) on 16 vCPUs (AMD EPYC).", "r²SCAN single point with band energies, 2 runs (65 atoms, 18 k-points): 28 s (bands at 55 k-points) and 31 s (bands at 77 k-points) on 16 vCPUs (Intel Xeon).", "r²SCAN+SOC single point with band energies (65 atoms, 18 k-points, with a search for the band edges over many further k-points): 31 s on 16 vCPUs (Intel Xeon).", "Together these used 57 vCPU-minutes.", "Of these, the runs added for a study of the band edges with spin–orbit coupling (methods run: r²SCAN, r²SCAN+SOC) used 30 vCPU-minutes.", "A calculation may also rest on runs that weren't added for it."]}}